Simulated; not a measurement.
{"material": "amorphous Ti₀.₇Hf₀.₃O₂ on InGaAs₂", "family": "amorphous insulators on silicon, germanium and other cubic channels", "design": {"channel": "InGaAs2", "host": "Ti", "guest": "Hf", "share": 0.3, "nitrogen": 0}, "what": "one periodic stack of amorphous Ti₀.₇Hf₀.₃O₂ and InGaAs₂(001), with two interfaces", "formula": "Ga24Hf14In24Ti33As40O106", "method": "A stack is periodic, with two abrupt interfaces on InGaAs₂(001), and has no native oxide, interlayer, hydrogen or fixed charge. Both of the channel's faces end in Ga and In. The insulator has just enough extra anions to take the electrons of the faces' cut bonds. The channel is an unstrained, ordered cell of eight atoms, and not a random alloy. The insulator was melted and quenched between the faces by the learned potential PET-MAD, with every mass set to 25 u, under restraints that keep the channel whole, its back bonds free of anions, the anions apart and the film unpolarised. Then r²SCAN relaxed it for up to about eight steps at one k-point, with the channel's inner planes held, and lined up the two sides by the potentials at their atoms. The insulator's edges are medians over 6 cells of the glass alone, which PET-MAD quenched and r²SCAN relaxed. They are from PBE0 with 1/ε∞ of exact exchange, in one snapshot of PET-MAD's zero-point and 300 K vibrations. The channel's edges are HSE06's at r²SCAN's lattice, with the valence edge raised as spin–orbit coupling raises r²SCAN's. The code is our DFT code, but for the channel's lattice and spin–orbit shift and the glass's ε∞, which are VASP's.", "check_against_measurements": {"summary": "This method failed its check, against internal photoemission from one group on 12 channels and photoemission from seven groups on silicon. Between channels, a change in the insulator's conduction edge over the channel's valence edge was 0.68 eV off (root mean square), where 0.5 was allowed and predicting no change gives 0.70. A change of insulator was 0.69 eV off for electrons, against 0.64, and 0.87 for holes, against 0.92. Without silica, both were about twice as far off as predicting no change. Against internal photoemission, the conduction edges of insulators other than silica lay 0.5 eV too low on silicon, on average, and 0.5 eV too high on germanium. Barriers for holes were 0.7 eV too high on average, and Al₂O₃'s and HfO₂'s on silicon 0.9 to 2.3 eV too high. Nine of the alloy channels weren't compared, SiGe among them. The channel's gap, which the barrier for electrons subtracts, is unchecked, as are the density, the permittivity and the bonds.", "properties": {}}, "caveats": ["The potential feels no long-range field, and it sets where the ions near the interface end up, and so the interface's dipole. Melting eight pairs again in r²SCAN moved their mean barriers by up to 0.7 eV, and the standard errors leave that out.", "A stack has a gap if r²SCAN gives it over 0.3 eV at its one k-point. The others are averaged in, and the mean is unsound if they are the majority.", "By our own rule, a cell is partly crystallised if its cations' strongest Bragg peak is over half a perfect crystal's. Glassy ones have 0.15 to 0.4 of it, and some lie between.", "The hybrid's gaps of these glasses can miss those of real films by about 2 eV either way. Silica's is 9.9 eV against a measured 8.9 (Afanas'ev and Stesmans, 2000)."], "this_stack": {"electron_barrier_ev": 1.902, "hole_barrier_ev": 2.493, "r2scan_gap_at_one_k_point_ev": 1.429}, "mean_of_all_stacks": {"electron_barrier_ev": 1.657, "hole_barrier_ev": 2.739, "percent_with_a_gap": 100.0}, "partly_crystallised": false, "strongest_bragg_peak_of_the_cations": 0.229, "mean_atom_of_the_channel_faces": {"bonds_to_insulator_anions": 2.375, "bonds_to_insulator_cations": 0.438, "bonds_along_the_face": 0.0, "share_with_under_four_bonds": 0.0}, "largest_force_left_ev_angstrom": 0.077, "quench_ps": 14.1, "structure_from_learned_potential": {"lattice_angstrom": [[11.782, 0.0, 0.0], [0.0, 11.782, 0.0], [0.0, 0.0, 31.892]], "sites_fractional": [["Ga", 0.0117, 0.0484, 0.4641], ["In", 0.2573, 0.2451, 0.4577], ["Ga", 0.9442, 0.4698, 0.4611], ["In", 0.227, 0.7496, 0.4666], ["Ga", 0.516, 0.9941, 0.4595], ["In", 0.7405, 0.2139, 0.4546], ["Ga", 0.5023, 0.4881, 0.454], ["In", 0.7301, 0.6846, 0.4707], ["As", 0.1057, 0.3758, 0.4199], ["As", 0.3839, 0.1104, 0.4142], ["As", 0.1042, 0.885, 0.4208], ["As", 0.3797, 0.633, 0.4198], ["As", 0.6106, 0.3569, 0.4107], ["As", 0.8899, 0.1237, 0.4086], ["As", 0.6219, 0.8493, 0.4216], ["As", 0.8751, 0.6166, 0.4136], ["Ga", 0.0033, 0.2563, 0.3678], ["In", 0.2412, 0.992, 0.3697], ["Ga", 0.9979, 0.7532, 0.3715], ["In", 0.2477, 0.5019, 0.3724], ["Ga", 0.4914, 0.2416, 0.3674], ["In", 0.7442, 0.9873, 0.3704], ["Ga", 0.4967, 0.7479, 0.3707], ["In", 0.7423, 0.4911, 0.3681], ["As", 0.1151, 0.125, 0.3232], ["As", 0.385, 0.375, 0.3232], ["As", 0.1151, 0.625, 0.3232], ["As", 0.385, 0.875, 0.3232], ["As", 0.6151, 0.125, 0.3232], ["As", 0.885, 0.375, 0.3232], ["As", 0.6151, 0.625, 0.3232], ["As", 0.885, 0.875, 0.3232], ["Ga", 0.0, 0.0, 0.2771], ["In", 0.25, 0.25, 0.2771], ["Ga", 0.0, 0.5, 0.2771], ["In", 0.25, 0.75, 0.2771], ["Ga", 0.5, 0.0, 0.2771], ["In", 0.75, 0.25, 0.2771], ["Ga", 0.5, 0.5, 0.2771], ["In", 0.75, 0.75, 0.2771], ["As", 0.1151, 0.375, 0.2309], ["As", 0.385, 0.125, 0.2309], ["As", 0.1151, 0.875, 0.2309], ["As", 0.385, 0.625, 0.2309], ["As", 0.6151, 0.375, 0.2309], ["As", 0.885, 0.125, 0.2309], ["As", 0.6151, 0.875, 0.2309], ["As", 0.885, 0.625, 0.2309], ["Ga", 0.0, 0.25, 0.1847], ["In", 0.25, 0.0, 0.1847], ["Ga", 0.0, 0.75, 0.1847], ["In", 0.25, 0.5, 0.1847], ["Ga", 0.5, 0.25, 0.1847], ["In", 0.75, 0.0, 0.1847], ["Ga", 0.5, 0.75, 0.1847], ["In", 0.75, 0.5, 0.1847], ["As", 0.1151, 0.125, 0.1385], ["As", 0.385, 0.375, 0.1385], ["As", 0.1151, 0.625, 0.1385], ["As", 0.385, 0.875, 0.1385], ["As", 0.6151, 0.125, 0.1385], ["As", 0.885, 0.375, 0.1385], ["As", 0.6151, 0.625, 0.1385], ["As", 0.885, 0.875, 0.1385], ["Ga", 0.9955, 0.0045, 0.094], ["In", 0.2532, 0.2448, 0.094], ["Ga", 0.9955, 0.5043, 0.0919], ["In", 0.2502, 0.7545, 0.0912], ["Ga", 0.4991, 0.0011, 0.0911], ["In", 0.7506, 0.2508, 0.0923], ["Ga", 0.5029, 0.5029, 0.0941], ["In", 0.7539, 0.7471, 0.091], ["As", 0.1357, 0.3916, 0.0513], ["As", 0.3661, 0.1105, 0.0443], ["As", 0.1053, 0.8818, 0.0486], ["As", 0.404, 0.6356, 0.0486], ["As", 0.6176, 0.3812, 0.0466], ["As", 0.8929, 0.136, 0.0457], ["As", 0.6338, 0.8901, 0.0453], ["As", 0.8662, 0.605, 0.0417], ["Ga", 0.0378, 0.2595, 0.0085], ["In", 0.2029, 0.0075, 0.9896], ["Ga", 0.0113, 0.7226, 0.0106], ["In", 0.2754, 0.5081, 0.0028], ["Ga", 0.4657, 0.2717, 0.0144], ["In", 0.7779, 0.0047, 0.994], ["Ga", 0.544, 0.7393, 0.0042], ["In", 0.7153, 0.4936, 0.983], ["O", 0.3465, 0.7687, 0.7279], ["O", 0.5468, 0.3303, 0.5267], ["Ti", 0.3766, 0.9129, 0.7445], ["O", 0.8224, 0.1833, 0.6068], ["Ti", 0.6129, 0.1471, 0.8357], ["O", 0.5223, 0.225, 0.9621], ["O", 0.4607, 0.3198, 0.6758], ["Ti", 0.7628, 0.324, 0.6126], ["O", 0.0289, 0.7838, 0.9562], ["O", 0.8885, 0.0253, 0.7983], ["O", 0.01, 0.718, 0.844], ["Ti", 0.7514, 0.9364, 0.8993], ["O", 0.7294, 0.0959, 0.7391], ["O", 0.997, 0.5967, 0.5865], ["O", 0.5076, 0.7999, 0.9515], ["O", 0.9306, 0.3632, 0.6277], ["O", 0.7757, 0.4249, 0.5665], ["Ti", 0.3804, 0.6772, 0.7731], ["O", 0.5662, 0.5459, 0.7128], ["O", 0.7372, 0.2287, 0.5236], ["Ti", 0.3932, 0.5598, 0.8542], ["O", 0.9519, 0.8068, 0.7553], ["Ti", 0.8475, 0.102, 0.5507], ["O", 0.2498, 0.4989, 0.874], ["O", 0.8203, 0.4399, 0.9336], ["Ti", 0.6167, 0.6985, 0.9114], ["O", 0.1185, 0.9289, 0.8152], ["O", 0.0687, 0.8027, 0.6372], ["O", 0.8086, 0.7615, 0.8166], ["Hf", 0.8982, 0.1276, 0.7447], ["O", 0.5942, 0.2371, 0.8908], ["O", 0.0718, 0.1109, 0.7497], ["Ti", 0.702, 0.3942, 0.5174], ["O", 0.0918, 0.6688, 0.4935], ["O", 0.133, 0.1657, 0.9771], ["O", 0.4, 0.3875, 0.9791], ["O", 0.0998, 0.3154, 0.887], ["O", 0.6173, 0.2591, 0.5999], ["O", 0.4808, 0.5683, 0.8], ["O", 0.4908, 0.64, 0.8863], ["O", 0.4988, 0.9771, 0.7211], ["Hf", 0.8163, 0.3932, 0.791], ["O", 0.6686, 0.4004, 0.7593], ["Ti", 0.1827, 0.4882, 0.7701], ["Hf", 0.3078, 0.1419, 0.5997], ["O", 0.9489, 0.5115, 0.5169], ["O", 0.1132, 0.1495, 0.4891], ["Ti", 0.4693, 0.3484, 0.9273], ["Hf", 0.0312, 0.1625, 0.9211], ["O", 0.39, 0.3049, 0.5926], ["Ti", 0.0009, 0.4007, 0.6888], ["O", 0.0853, 0.5405, 0.8075], ["O", 0.3796, 0.5191, 0.5487], ["O", 0.1915, 0.7234, 0.8922], ["Ti", 0.1303, 0.6158, 0.8587], ["O", 0.3813, 0.399, 0.4745], ["O", 0.5102, 0.2427, 0.8087], ["O", 0.3018, 0.8424, 0.513], ["Ti", 0.3555, 0.2636, 0.7856], ["Hf", 0.1814, 0.1217, 0.6955], ["O", 0.284, 0.6503, 0.8159], ["Ti", 0.3778, 0.9063, 0.5531], ["O", 0.9678, 0.0346, 0.5862], ["O", 0.3066, 0.6063, 0.9499], ["O", 0.8658, 0.3932, 0.7218], ["O", 0.6267, 0.5343, 0.4911], ["O", 0.282, 0.2548, 0.5248], ["O", 0.6408, 0.6497, 0.9704], ["Ti", 0.5082, 0.3534, 0.626], ["O", 0.4929, 0.966, 0.5155], ["O", 0.9037, 0.8996, 0.8782], ["O", 0.9586, 0.2673, 0.5469], ["O", 0.4386, 0.3792, 0.7566], ["O", 0.2414, 0.9836, 0.7333], ["O", 0.1088, 0.996, 0.9278], ["Hf", 0.189, 0.0615, 0.7923], ["O", 0.4546, 0.5124, 0.6364], ["O", 0.0181, 0.1155, 0.8593], ["Ti", 0.539, 0.1038, 0.925], ["O", 0.1317, 0.6297, 0.9965], ["O", 0.7834, 0.6087, 0.7055], ["Ti", 0.7116, 0.4789, 0.7061], ["Ti", 0.1124, 0.248, 0.5392], ["Hf", 0.4269, 0.4713, 0.703], ["Hf", 0.8688, 0.6208, 0.8479], ["Hf", 0.985, 0.1701, 0.6314], ["O", 0.2581, 0.1948, 0.8296], ["O", 0.6866, 0.4046, 0.6547], ["O", 0.6635, 0.0322, 0.9419], ["Hf", 0.962, 0.8692, 0.8136], ["O", 0.8416, 0.564, 0.7877], ["O", 0.0198, 0.5468, 0.8946], ["O", 0.4197, 0.7785, 0.5834], ["O", 0.0328, 0.5457, 0.672], ["O", 0.6027, 0.4333, 0.9278], ["O", 0.2717, 0.8447, 0.9653], ["O", 0.3365, 0.2872, 0.905], ["Hf", 0.8131, 0.7209, 0.7539], ["O", 0.2614, 0.3881, 0.804], ["O", 0.6692, 0.4528, 0.8358], ["O", 0.8075, 0.3879, 0.474], ["O", 0.5102, 0.0552, 0.8701], ["O", 0.3159, 0.1328, 0.6587], ["O", 0.8724, 0.4358, 0.8536], ["O", 0.6401, 0.8415, 0.8847], ["O", 0.2855, 0.1947, 0.7457], ["Hf", 0.5861, 0.1257, 0.5417], ["Ti", 0.2392, 0.334, 0.8649], ["O", 0.8158, 0.8745, 0.9499], ["Ti", 0.3949, 0.3715, 0.5316], ["O", 0.4588, 0.8138, 0.7915], ["O", 0.1408, 0.1906, 0.59], ["O", 0.5964, 0.0078, 0.8034], ["Ti", 0.5472, 0.4194, 0.8018], ["O", 0.0969, 0.0384, 0.6507], ["O", 0.6016, 0.1175, 0.477], ["Ti", 0.197, 0.7079, 0.9489], ["Ti", 0.3915, 0.8796, 0.9305], ["O", 0.4547, 0.4192, 0.8567], ["O", 0.9062, 0.1404, 0.6843], ["O", 0.4127, 0.0253, 0.9457], ["O", 0.7349, 0.2522, 0.8287], ["Ti", 0.6389, 0.9782, 0.7474], ["O", 0.7449, 0.638, 0.891], ["O", 0.9134, 0.248, 0.7901], ["O", 0.713, 0.0313, 0.5585], ["O", 0.7509, 0.0646, 0.864], ["O", 0.3841, 0.8681, 0.8744], ["O", 0.2266, 0.6217, 0.6212], ["O", 0.9115, 0.0599, 0.9458], ["O", 0.846, 0.7261, 0.5157], ["O", 0.8998, 0.0399, 0.5035], ["Ti", 0.9867, 0.6913, 0.5328], ["Ti", 0.9737, 0.4322, 0.5657], ["O", 0.2425, 0.9735, 0.5834], ["O", 0.1188, 0.4021, 0.5558], ["O", 0.0991, 0.4104, 0.7347], ["Hf", 0.7227, 0.361, 0.8862], ["Ti", 0.0855, 0.9239, 0.5989], ["O", 0.3045, 0.5558, 0.7367], ["Ti", 0.9756, 0.9116, 0.9294], ["Ti", 0.0781, 0.6495, 0.6323], ["Hf", 0.3754, 0.6205, 0.5965], ["O", 0.9945, 0.3186, 0.9568], ["O", 0.7036, 0.8429, 0.74], ["O", 0.8763, 0.2523, 0.8928], ["O", 0.3584, 0.0026, 0.7992], ["Ti", 0.9605, 0.4032, 0.9076], ["O", 0.0472, 0.8259, 0.5571], ["O", 0.4478, 0.0732, 0.577], ["Ti", 0.8792, 0.1487, 0.8402], ["Ti", 0.4624, 0.9318, 0.8315], ["O", 0.0905, 0.2653, 0.6744]]}, "structure_after_r2scan": {"lattice_angstrom": [[11.782, 0.0, 0.0], [0.0, 11.782, 0.0], [0.0, 0.0, 31.892]], "sites_fractional": [["Ga", 0.013, 0.0518, 0.4632], ["In", 0.2607, 0.2488, 0.4585], ["Ga", 0.9453, 0.4732, 0.4592], ["In", 0.2298, 0.7539, 0.4662], ["Ga", 0.5144, 0.9982, 0.4586], ["In", 0.7423, 0.2149, 0.4538], ["Ga", 0.4996, 0.489, 0.4536], ["In", 0.7298, 0.6892, 0.4702], ["As", 0.1067, 0.3753, 0.4198], ["As", 0.383, 0.1132, 0.4139], ["As", 0.1029, 0.8859, 0.4205], ["As", 0.3801, 0.6356, 0.4194], ["As", 0.6087, 0.3573, 0.4107], ["As", 0.8913, 0.1253, 0.4075], ["As", 0.62, 0.8509, 0.4215], ["As", 0.8744, 0.6206, 0.4128], ["Ga", 0.0048, 0.2573, 0.3675], ["In", 0.2412, 0.9924, 0.3699], ["Ga", 0.9984, 0.7533, 0.3713], ["In", 0.2474, 0.502, 0.3729], ["Ga", 0.491, 0.2417, 0.3671], ["In", 0.7444, 0.9876, 0.371], ["Ga", 0.4975, 0.7487, 0.3703], ["In", 0.7423, 0.4914, 0.3685], ["As", 0.1151, 0.125, 0.3232], ["As", 0.385, 0.375, 0.3232], ["As", 0.1151, 0.625, 0.3232], ["As", 0.385, 0.875, 0.3232], ["As", 0.6151, 0.125, 0.3232], ["As", 0.885, 0.375, 0.3232], ["As", 0.6151, 0.625, 0.3232], ["As", 0.885, 0.875, 0.3232], ["Ga", 0.0, 0.0, 0.2771], ["In", 0.25, 0.25, 0.2771], ["Ga", 0.0, 0.5, 0.2771], ["In", 0.25, 0.75, 0.2771], ["Ga", 0.5, 0.0, 0.2771], ["In", 0.75, 0.25, 0.2771], ["Ga", 0.5, 0.5, 0.2771], ["In", 0.75, 0.75, 0.2771], ["As", 0.1151, 0.375, 0.2309], ["As", 0.385, 0.125, 0.2309], ["As", 0.1151, 0.875, 0.2309], ["As", 0.385, 0.625, 0.2309], ["As", 0.6151, 0.375, 0.2309], ["As", 0.885, 0.125, 0.2309], ["As", 0.6151, 0.875, 0.2309], ["As", 0.885, 0.625, 0.2309], ["Ga", 0.0, 0.25, 0.1847], ["In", 0.25, 0.0, 0.1847], ["Ga", 0.0, 0.75, 0.1847], ["In", 0.25, 0.5, 0.1847], ["Ga", 0.5, 0.25, 0.1847], ["In", 0.75, 0.0, 0.1847], ["Ga", 0.5, 0.75, 0.1847], ["In", 0.75, 0.5, 0.1847], ["As", 0.1151, 0.125, 0.1385], ["As", 0.385, 0.375, 0.1385], ["As", 0.1151, 0.625, 0.1385], ["As", 0.385, 0.875, 0.1385], ["As", 0.6151, 0.125, 0.1385], ["As", 0.885, 0.375, 0.1385], ["As", 0.6151, 0.625, 0.1385], ["As", 0.885, 0.875, 0.1385], ["Ga", 0.9982, 0.0029, 0.0933], ["In", 0.2536, 0.2431, 0.0937], ["Ga", 0.9975, 0.4999, 0.092], ["In", 0.2526, 0.7536, 0.0908], ["Ga", 0.5021, 0.9956, 0.0912], ["In", 0.755, 0.247, 0.0921], ["Ga", 0.5056, 0.5009, 0.0936], ["In", 0.7507, 0.7491, 0.0906], ["As", 0.1289, 0.3823, 0.0498], ["As", 0.3669, 0.1022, 0.0456], ["As", 0.1139, 0.8864, 0.0474], ["As", 0.4081, 0.6354, 0.0484], ["As", 0.6244, 0.3795, 0.0468], ["As", 0.8949, 0.1305, 0.0438], ["As", 0.6324, 0.8863, 0.0417], ["As", 0.8706, 0.6066, 0.0424], ["Ga", 0.0382, 0.2478, 0.0046], ["In", 0.2175, 0.006, 0.9853], ["Ga", 0.0157, 0.7275, 0.0125], ["In", 0.2723, 0.5047, 0.0074], ["Ga", 0.4746, 0.2596, 0.0194], ["In", 0.7815, 0.0019, 0.9911], ["Ga", 0.547, 0.7302, 0.0005], ["In", 0.7356, 0.4921, 0.9854], ["O", 0.3332, 0.7621, 0.7229], ["O", 0.5457, 0.3314, 0.5243], ["Ti", 0.3565, 0.9105, 0.7404], ["O", 0.8222, 0.1869, 0.6029], ["Ti", 0.6033, 0.1329, 0.8353], ["O", 0.5271, 0.218, 0.9649], ["O", 0.4664, 0.3183, 0.6737], ["Ti", 0.7644, 0.3292, 0.608], ["O", 0.0316, 0.78, 0.9571], ["O", 0.8883, 0.0102, 0.7989], ["O", 0.0063, 0.704, 0.8426], ["Ti", 0.7524, 0.9224, 0.8984], ["O", 0.7287, 0.0531, 0.7366], ["O", 0.9979, 0.6035, 0.5839], ["O", 0.5053, 0.7839, 0.9475], ["O", 0.9251, 0.369, 0.6238], ["O", 0.7721, 0.4324, 0.563], ["Ti", 0.3582, 0.6765, 0.7689], ["O", 0.5545, 0.5235, 0.723], ["O", 0.7372, 0.2293, 0.5226], ["Ti", 0.3869, 0.5497, 0.8465], ["O", 0.9333, 0.7992, 0.7524], ["Ti", 0.8424, 0.0995, 0.5494], ["O", 0.249, 0.4925, 0.8718], ["O", 0.7973, 0.4099, 0.9311], ["Ti", 0.6118, 0.6731, 0.9079], ["O", 0.1147, 0.911, 0.8088], ["O", 0.071, 0.807, 0.6361], ["O", 0.8048, 0.7422, 0.8169], ["Hf", 0.8919, 0.103, 0.7408], ["O", 0.5904, 0.2266, 0.8892], ["O", 0.0644, 0.0925, 0.7482], ["Ti", 0.7016, 0.3971, 0.5141], ["O", 0.0934, 0.6734, 0.4922], ["O", 0.1382, 0.1609, 0.9723], ["O", 0.3946, 0.3759, 0.9886], ["O", 0.1024, 0.3085, 0.8873], ["O", 0.6174, 0.2613, 0.5972], ["O", 0.4736, 0.5873, 0.7936], ["O", 0.4839, 0.6274, 0.8802], ["O", 0.4873, 0.9665, 0.72], ["Hf", 0.8038, 0.3754, 0.7879], ["O", 0.6667, 0.3722, 0.7514], ["Ti", 0.1699, 0.4841, 0.7725], ["Hf", 0.3046, 0.1546, 0.5965], ["O", 0.9489, 0.5177, 0.5145], ["O", 0.114, 0.1544, 0.4876], ["Ti", 0.4583, 0.3433, 0.9372], ["Hf", 0.0426, 0.1495, 0.915], ["O", 0.3917, 0.3151, 0.5916], ["Ti", 0.9999, 0.4038, 0.6861], ["O", 0.0642, 0.5195, 0.8105], ["O", 0.3961, 0.5262, 0.5487], ["O", 0.1776, 0.7067, 0.8941], ["Ti", 0.1192, 0.5986, 0.8605], ["O", 0.3768, 0.402, 0.4745], ["O", 0.499, 0.2008, 0.8038], ["O", 0.301, 0.8491, 0.5128], ["Ti", 0.3509, 0.2509, 0.7876], ["Hf", 0.1796, 0.1205, 0.695], ["O", 0.2613, 0.6307, 0.8114], ["Ti", 0.3756, 0.914, 0.5534], ["O", 0.9649, 0.0364, 0.5845], ["O", 0.3011, 0.5889, 0.9506], ["O", 0.8576, 0.3941, 0.7157], ["O", 0.6269, 0.535, 0.4893], ["O", 0.2846, 0.2551, 0.5261], ["O", 0.642, 0.6348, 0.9675], ["Ti", 0.5145, 0.3583, 0.6249], ["O", 0.4889, 0.9753, 0.5148], ["O", 0.906, 0.8914, 0.8764], ["O", 0.9582, 0.2801, 0.5433], ["O", 0.425, 0.3647, 0.7538], ["O", 0.2402, 0.973, 0.7156], ["O", 0.1165, 0.9869, 0.922], ["Hf", 0.1562, 0.068, 0.8012], ["O", 0.4541, 0.5189, 0.6387], ["O", 0.0375, 0.1098, 0.8487], ["Ti", 0.5365, 0.0986, 0.9246], ["O", 0.1342, 0.6309, 1.0], ["O", 0.766, 0.6039, 0.7027], ["Ti", 0.7134, 0.4661, 0.7025], ["Ti", 0.1095, 0.2541, 0.5371], ["Hf", 0.4152, 0.4656, 0.7008], ["Hf", 0.8671, 0.5989, 0.8445], ["Hf", 0.9816, 0.1726, 0.63], ["O", 0.2627, 0.19, 0.8351], ["O", 0.6796, 0.4123, 0.6488], ["O", 0.6618, 0.0219, 0.9395], ["Hf", 0.9584, 0.8517, 0.8116], ["O", 0.835, 0.5465, 0.7843], ["O", 0.0021, 0.5274, 0.8927], ["O", 0.4216, 0.7868, 0.5832], ["O", 0.0379, 0.5473, 0.6678], ["O", 0.5697, 0.4374, 0.9197], ["O", 0.2757, 0.8352, 0.9634], ["O", 0.3436, 0.2952, 0.9055], ["Hf", 0.7989, 0.706, 0.754], ["O", 0.2414, 0.3737, 0.8021], ["O", 0.655, 0.4438, 0.8244], ["O", 0.8102, 0.3887, 0.4723], ["O", 0.5029, 0.0414, 0.8714], ["O", 0.3045, 0.1553, 0.6559], ["O", 0.8531, 0.4163, 0.8515], ["O", 0.6524, 0.8149, 0.886], ["O", 0.2666, 0.1815, 0.7507], ["Hf", 0.5832, 0.1278, 0.5406], ["Ti", 0.2386, 0.3304, 0.8645], ["O", 0.8209, 0.8689, 0.9487], ["Ti", 0.3974, 0.3763, 0.5321], ["O", 0.4271, 0.8118, 0.7907], ["O", 0.1341, 0.1959, 0.5881], ["O", 0.5807, 0.9865, 0.8042], ["Ti", 0.5405, 0.4426, 0.7837], ["O", 0.0896, 0.0429, 0.6492], ["O", 0.6027, 0.1194, 0.4757], ["Ti", 0.1983, 0.6973, 0.9503], ["Ti", 0.393, 0.8734, 0.9283], ["O", 0.4412, 0.4115, 0.8351], ["O", 0.8975, 0.1457, 0.6825], ["O", 0.4077, 0.02, 0.9466], ["O", 0.7288, 0.2392, 0.828], ["Ti", 0.6217, 0.9527, 0.7486], ["O", 0.7326, 0.5984, 0.8857], ["O", 0.8965, 0.2284, 0.7836], ["O", 0.7085, 0.0296, 0.5568], ["O", 0.7489, 0.0495, 0.8614], ["O", 0.3688, 0.862, 0.8731], ["O", 0.2287, 0.6261, 0.6154], ["O", 0.9218, 0.0519, 0.9431], ["O", 0.8471, 0.7318, 0.5145], ["O", 0.8987, 0.0438, 0.5015], ["Ti", 0.9884, 0.6986, 0.5313], ["Ti", 0.9769, 0.4401, 0.5628], ["O", 0.2404, 0.9817, 0.5825], ["O", 0.1223, 0.4089, 0.5522], ["O", 0.0853, 0.4151, 0.7342], ["Hf", 0.6894, 0.3713, 0.8804], ["Ti", 0.0857, 0.9297, 0.5982], ["O", 0.2923, 0.5453, 0.7347], ["Ti", 0.9812, 0.9036, 0.9275], ["Ti", 0.0816, 0.6547, 0.6293], ["Hf", 0.3824, 0.6277, 0.5963], ["O", 0.9849, 0.3049, 0.9542], ["O", 0.6724, 0.8109, 0.7437], ["O", 0.895, 0.2277, 0.8868], ["O", 0.3286, 0.0009, 0.796], ["Ti", 0.9429, 0.3786, 0.905], ["O", 0.0494, 0.8313, 0.5558], ["O", 0.4451, 0.0794, 0.5769], ["Ti", 0.8705, 0.1356, 0.8369], ["Ti", 0.4347, 0.9322, 0.8282], ["O", 0.0834, 0.2708, 0.6724]]}, "definitions": "The barrier for holes is the channel's valence edge less the insulator's, and that for electrons is the insulator's conduction edge less the channel's. By our own rule, the glass's valence edge passes over one filled level for every 20 anions, which in oxides usually puts it 0.2 to 0.7 eV under the highest, and with nitrogen can put it further. Its conduction edge passes over up to as many empty levels that are spread over fewer than ten atoms.", "run_times": ["r²SCAN and HSE06 on the channel's crystal in our DFT code (8 atoms): 279 s on 16 vCPUs (AMD EPYC).", "melt, quench and vibrations of the glass with PET-MAD, 6 runs (102 atoms): 1,561 to 2,541 s each on 4 vCPUs (AMD EPYC).", "r²SCAN relaxation of the glass in our DFT code, 6 runs (102 atoms): 176 to 588 s each on 16 vCPUs (AMD EPYC).", "levels of the glass in our DFT code, once with HSE06 and twice with dielectric-dependent PBE0, 6 runs (102 atoms): 340 to 670 s each on 16 vCPUs (AMD EPYC).", "melt and quench of the insulator on the channel with PET-MAD, 10 runs (241 atoms): 1,043 to 1,632 s each on 16 vCPUs (AMD EPYC).", "r²SCAN relaxation of the stack in our DFT code, 10 runs (241 atoms): 284 to 987 s each on 16 vCPUs (AMD EPYC, Intel Xeon)."]}